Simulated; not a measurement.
{"formula": "Cs2Rb2KCuSb2", "space_group": "R-3m", "property": "band gap", "method": {"name": "HSE06, without phonons or spin–orbit coupling, but for the values that name the coupling", "program": "dft", "known_error": "In our tests on 80 compounds of Cu or Ag, HSE06 missed the measured gap by 0.35 eV on average, and was usually too narrow."}, "notes": ["The change that spin–orbit coupling makes to the gap is from HSE06 made self-consistent with it.", "Coordinates of k are in the reciprocal axes of the conventional cell."], "values": {"band_gap_eV": 1.54, "gap_type": "indirect", "valence_top_at": "zone-boundary point k = (0.5, 0, 0.5)", "conduction_bottom_at": "Γ", "least_direct_gap_eV": 1.67, "least_direct_gap_at": "Γ", "band_gap_with_spin_orbit_eV": 1.5, "gap_type_with_spin_orbit": "indirect, but nearly direct", "least_direct_gap_with_spin_orbit_eV": 1.52}, "structure": {"cell": {"a": 6.227, "c": 28.432}, "sites": [["Cs", "6c", 0, 0, 0.1421], ["Rb", "6c", 0, 0, 0.2847], ["K", "3a", 0, 0, 0], ["Cu", "3b", 0, 0, 0.5], ["Sb", "6c", 0, 0, 0.4123]], "relaxed_in": "r²SCAN+rVV10", "starting_structure": "a calculated one from the Open Quantum Materials Database"}, "ground_state": {"method": "r²SCAN+rVV10", "program": "dft", "energy_above_hull_meV_per_atom": 33, "band_gap_eV": 1.31, "band_gap_with_spin_orbit_eV": 1.28, "magnetic_order": "none"}, "run_times": {"this_property": ["HSE06 single point with band energies, 2 runs (8 atoms): 12 s (16 k-points, bands at 1 k-point) and 64 s (49 k-points, bands at 4 k-points) on 16 vCPUs (Intel Xeon).", "HSE06+SOC single point with band energies (8 atoms, 16 k-points, bands at 1 k-point): 74 s on 16 vCPUs (Intel Xeon).", "Together these used 40 vCPU-minutes."]}}